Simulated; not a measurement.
{"formula": "Ca3AsBr2Cl", "space_group": "P4/mmm", "property": "spin–orbit splittings at the band edges", "method": {"name": "r²SCAN with spin–orbit coupling", "program": "dft", "known_error": "In our tests on 11 semiconductors with no atom heavier than tellurium, r²SCAN's split-off energies were typically 5% under the measured ones (in Carrier and Wei, arXiv:cond-mat/0403409), while its gaps are usually too narrow, and its spin splittings have had only one test against measurement (Sakano et al., arXiv:1205.3005)."}, "notes": ["The bands, and so the gap, were made self-consistent with spin–orbit coupling, with no atom moved.", "The crystal has an inversion, which with time reversal keeps every level twofold, so no band's spins are split.", "The remaining notes are on the crystal's structure and ground state.", "The gap in r²SCAN+rVV10 is typically 20 to 30% too narrow, by our tests."], "values": {"r²SCAN_gap_without_the_coupling_eV": 1.99, "r²SCAN_gap_with_the_coupling_eV": 1.92, "valence_top_at": "Γ", "conduction_bottom_at": "Γ", "valence_split_off_energy_eV": 0.22, "valence_spin_splitting_meV": 0, "valence_spin_splitting_coefficient_α_eV_Å": 0, "conduction_spin_splitting_meV": 0, "conduction_spin_splitting_coefficient_α_eV_Å": 0}, "structure": {"cell": {"a": 5.798, "c": 5.905}, "sites": [["Ca", "1a", 0, 0, 0], ["Ca", "2e", 0, 0.5, 0.5], ["As", "1b", 0, 0, 0.5], ["Br", "2f", 0, 0.5, 0], ["Cl", "1d", 0.5, 0.5, 0.5]], "relaxed_in": "r²SCAN+rVV10", "starting_structure": "a calculated one from the Open Quantum Materials Database"}, "ground_state": {"method": "r²SCAN+rVV10", "program": "dft", "energy_above_hull_meV_per_atom": 6, "magnetic_order": "none"}, "notes_on_the_results": {"notes": ["Without the coupling, the valence edge at Γ has three levels within 21 meV. With it, the second pair of levels there lies 26 meV lower than the first, and the third 236 meV lower. That fits one threefold level which the crystal field has split, with a split-off energy of 222 meV, though the levels' orbitals weren't examined.", "Without the coupling, the conduction edge at Γ has three levels within 91 meV. With it, the second pair of levels there lies under 1 meV higher than the first, and the third 91 meV higher. The closest fit to one threefold level has a split-off energy of under 1 meV. That doesn't count as a value, since unrelated levels can fit so small an energy by chance."]}, "run_times": {"this_property": ["r²SCAN single point, 2 runs (7 atoms): 4 s (200 k-points) and 5 s (48 k-points) on 4 vCPUs (AMD EPYC).", "r²SCAN single point with band energies, 2 runs (7 atoms, 48 k-points): 5 s (bands at 3 k-points) and 10 s (bands at 54 k-points) on 4 vCPUs (AMD EPYC).", "r²SCAN+SOC single point with band energies (7 atoms, 48 k-points, with a search for the band edges over many further k-points): 5 s on 16 vCPUs (AMD EPYC).", "Together these used 2.9 vCPU-minutes."]}}